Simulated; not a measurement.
{"formula": "WMoSe4", "space_group": "P-6m2", "property": "point defect", "of": {"defect": "Se on W's site"}, "method": {"name": "r²SCAN+rVV10 supercell at one k-point, searched from several starting structures in PBEsol, corrected for its size, and set against HSE06's band edges", "program": "VASP 6.6.1, with our DFT code for the band edges and the permittivity, and pydefect 0.10.1 for the correction", "known_error": "This sort of defect wasn't checked systematically, but donors' levels deeper than 0.1 eV were 0.4 eV from measured ones on average, and anion vacancies' 0.6 eV; formation energies were 0.5 eV off for Schottky and Frenkel pairs, nearly all in halides, and a like calculation of neutral oxygen vacancies was 0.8 eV off."}, "notes": ["Charges from +2 to −2 were calculated, in a supercell of 54 atoms whose images lie 9.9 Å apart. There, at one mean-value k-point, away from Γ, VASP relaxed 18 defect structures with PBEsol, and then, with r²SCAN+rVV10, the best at each charge that the defect held. A relaxation stops, often at its first step in the second functional, once it is predicted to gain under 4 meV more in the first or 8 meV in the second, and that gain is counted. One that runs out of steps may have up to 50 meV left. The size correction (after Kumagai and Oba) uses a static permittivity of 6.6 to 15.5 by axis."], "caution": "Some of these results are doubtful; see the notes after them.", "structure": {"cell": {"a": 3.305, "c": 13.125}, "sites": [["W", "1a", 0, 0, 0], ["Mo", "1d", "1/3", "2/3", 0.5], ["Se", "2h", "1/3", "2/3", 0.1267], ["Se", "2i", "2/3", "1/3", 0.3737]], "relaxed_in": "r²SCAN+rVV10", "starting_structure": "a calculated one from the Open Quantum Materials Database"}, "values": {"host_band_gap_eV": 1.42, "stable_charges": [0, -1], "further_charges_may_be_stable": true, "transition_levels": [{"charges": "0/-1", "above_valence_band_eV": 0.88, "below_conduction_band_eV": 0.54}], "formation_energy_with_fermi_level_at_valence_band_top_eV": {"+2": 3.38, "+1": 3.08, "0": 3.0, "-1": 3.88, "-2": 5.64}, "formation_energy_with_fermi_level_in_mid_gap_eV": 3.0, "growth_for_these_energies": {"favours_the_defect": "most", "chemical_potentials_from_elements_at_0_K_eV": {"Se": 0.0, "W": -1.85}, "in_equilibrium_with": ["elemental Se", "solid MoSe₂ from the Materials Project"]}, "opposite_growth": {"chemical_potentials_from_elements_at_0_K_eV": {"Se": -0.93, "W": 0.0}, "in_equilibrium_with": ["elemental W", "solid MoSe₂ from the Materials Project"], "adds_to_formation_energy_eV": 2.78}, "unpaired_electrons": {"0": 0, "-1": 1}, "capture_of_a_carrier": {"charge_before": -1, "captures": "hole", "zero_phonon_line_eV": 0.88, "relaxation_energy_eV": 0.03, "mean_phonon_energy_meV": null, "huang_rhys_factor": null, "classical_barrier_to_nonradiative_capture_eV": null, "emission_peak_if_radiative_eV": 0.86, "emission_width_at_300_K_eV": 0.09}}, "ground_state": {"method": "r²SCAN+rVV10", "program": "our DFT code", "energy_above_hull_meV_per_atom": 3, "magnetic_order": "none"}, "notes_on_the_results": {"notes": ["Aligned by the mean electrostatic potential, HSE06's valence-band top lies 0.20 eV below r²SCAN+rVV10's, and its conduction-band bottom 0.19 eV above r²SCAN+rVV10's, whose gap is 1.03 eV with the supercell's settings. These values leave out spin–orbit coupling, which narrows the ground state's gap by 0.07 eV. Unless it is said below, a deep level stays put while those edges move, so its depth changes by that edge's shift.", "No positive state was found to be stable in the gap (though the crossing (+1/0) lies only 0.08 eV inside the valence band).", "At a charge of 0, it has 4 Se at 2.52 Å and 2 W at 2.76 Å, where W had 6 Se at 2.53 Å (of which 2 Se are now 3.13 Å away), and lies 0.8 Å off the site. At a charge of −1, with one unpaired electron and 75% of the atoms' spin on two W, it has 4 Se at 2.52 Å and 2 W at 2.76 Å, where W had 6 Se at 2.53 Å (of which 2 Se are now 3.13 Å away), and lies 0.8 Å off the site.", "These energies put the crystal 3 meV per atom above its competing phases of other formulas, which is within the functional's error, so it is taken as level with them, which narrows the chemical potentials' range or fixes them.", "At a charge of −1 the defect can capture a hole from the valence-band top, which frees 0.88 eV. The atoms then move, by 0.8 amu^½ Å in mass-weighted distance, and give 0.03 eV to phonons, so the emission peaks at 0.86 eV. They relax too little within the cell for the phonons' energy to be told from noise, but by a classical estimate the band is 0.09 eV wide at half its height at 300 K. As it came, that energy is 25 meV, for a Huang–Rhys factor of 1.1, which is only for information. The two states' parabolas cross 6.7 eV up, which is the classical barrier to capture without light. Any error in HSE06's gap passes into these energies. With so little relaxation the barrier can't be told from noise either. In our tests in GaN, this method's emission peaks were 0.15 to 0.9 eV too low.", "The charge +1 would be stable if its energy weren't taken to move with the valence-band top from r²SCAN to HSE06. In our runs HSE06 gave about two thirds of such defects a positive charge, so any level near that band may be wrong, and +1 may be stable.", "At a charge of +2, +1 and −2, where it isn't stable, the last carriers may be the band's own, which only so small a cell holds near the defect. Only the nearest neighbours are listed, so longer bonds may be left out.", "The remaining notes are on the crystal's structure and ground state.", "The crystal's relaxation began in space group Amm2 with 6 atoms in the primitive cell, and ended within 0.03 Å of the higher symmetry of space group P-6m2.", "At its size, the gap in r²SCAN+rVV10 is typically 20 to 40% too narrow, by our tests, and can be under half the real one."]}, "run_times": {"this_property": ["Our DFT code, r²SCAN single point, 2 runs (6 atoms): 6 s (96 k-points) and 13 s (363 k-points) on 4 vCPUs (AMD EPYC).", "Our DFT code, r²SCAN single point with band energies, 4 runs (6 atoms): from 12 s (96 k-points, bands at 131 k-points) to 16 s (96 k-points, bands at 56 k-points) on 4 vCPUs (AMD EPYC), summing to 55 s.", "Our DFT code, HSE06 single point with band energies (6 atoms, 128 k-points, bands at 4 k-points): 72 s on 16 vCPUs (AMD EPYC).", "Our DFT code, r²SCAN DFPT Γ-point phonons, permittivity and Born charges with their ground state (6 atoms, 200 k-points, further k-points of its own for the field's response): 44 s on 16 vCPUs (AMD EPYC).", "pydefect, finite-size charge corrections, 17 runs: 2 to 3 s each on 4 vCPUs, summing to 37 s.", "Its runs, timed or not, include those on the perfect crystal, and any on an element, but not those behind its hull of competing phases."]}}